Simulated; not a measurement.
{"formula": "Cu4PtO5", "space_group": "P2/m", "property": "a calculation that gave no result", "of": {"calculation": "magnetocrystalline anisotropy", "settings": {"functional": "r2SCAN", "self-consistent": false}}, "method": {"name": "magnetocrystalline anisotropy, for the crystal as relaxed in r²SCAN+U (U = 3 eV on Cu)", "program": "dft"}, "notes": ["The remaining notes are on the crystal's structure and ground state.", "In our tests on ten oxides and oxychlorides of divalent Cu, the gap in r²SCAN with a U missed measured ones by 0.4 eV on average, and was from 1.0 too narrow to 0.4 too wide.", "r²SCAN+U can choose the wrong magnetic order, or give one to a crystal that really has none.", "Where Cu is beyond divalent, the gap and the moments can be false: r²SCAN with a U gave both to LaCuO₃, whose films are paramagnetic metals (Wang et al., arXiv:2504.07369, 2025)."], "caution": "The crystal's structure or ground state is in some doubt; see the notes after the results.", "structure": {"cell": {"a": 4.232, "b": 5.186, "c": 10.436, "beta": 100.76}, "sites": [["Cu", "1a", 0, 0, 0], ["Cu", "1e", 0.5, 0.5, 0], ["Cu", "2m", 0.1968, 0, 0.3949], ["Cu", "2m", 0.4098, 0, 0.8089], ["Cu", "2n", 0.0696, 0.5, 0.1993], ["Pt", "2n", 0.3091, 0.5, 0.6064], ["O", "2k", 0, 0.245, 0.5], ["O", "4o", 0.2068, 0.2492, 0.9047], ["O", "4o", 0.385, 0.2476, 0.2898]], "relaxed_in": "r²SCAN+U (U = 3 eV on Cu)", "starting_structure": "a calculated one from the Materials Project"}, "ground_state": {"method": "r²SCAN+U", "program": "dft", "energy_above_hull_meV_per_atom": 15, "magnetic_order": "ferrimagnetic"}, "notes_on_the_results": {"notes": ["The anisotropy is not settled, since second variation couldn't be solved, and self-consistent runs alone aren't made for an order of so low a symmetry. The finest k-mesh has 72 points, with a smearing of 0.05 eV.", "The remaining notes are on the crystal's structure and ground state.", "Its opposed Cu moments are equal, as in an antiferromagnet, and it counts as ferrimagnetic only because no symmetry relates their sites.", "In its magnetic order, a distortion shifts atoms by up to 0.01 Å, which is averaged out in the structure that is given."]}, "run_times": {"this_calculation": ["r²SCAN single point with force-theorem magnetic anisotropy, stopped by an error (20 atoms, 72 k-points, spin-polarised): 1.7 min on 16 vCPUs (AMD EPYC).", "r²SCAN single point (20 atoms, 72 k-points, spin-polarised): 42 s on 16 vCPUs (AMD EPYC).", "pymatgen, Ewald sums of magnetic dipoles: 1 s on 4 vCPUs (AMD EPYC).", "Together these used 39 vCPU-minutes."]}}